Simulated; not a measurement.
{"series": "Capture at the levels of Si_Hf–O_i in Hf₀.₅Zr₀.₅O₂ in hafnia's polar orthorhombic form, with Hf and Zr in alternate (001) planes", "what_changes": "the charge", "about": "These values are gathered from the members' own records, and the series may have further members that aren't given here. A pair of members is compared in the methods that have both. The methods disagree on it if two put it in opposite orders, each by more than any stated margin, and it's otherwise too close to tell if one is within that margin. Signs are counted likewise. A percentage is null where the mean size is within the margin. Agreement between methods doesn't show that they're right.", "quantities": [{"quantity": "the level above the valence band, in eV", "methods_and_checks": ["DFT, in supercells of 120 to 224 sites, with the screened hybrid HSE06, r²SCAN with 1/ε∞ of exact exchange (DD-r²SCAN), the middle-range hybrid HISS and plain r²SCAN. Each has its own band edges and its own curves, along the line between the two charges' minima. A small v is a vacancy. HSE06's levels passed their lab check, missing 55 measured ones, mostly in Si, Ge and GaN, by 0.13 eV on average (10% of the gap), while HISS's and r²SCAN's failed it. HSE06's differences within a host missed by 0.14 eV, nearly their own mean size, its only three in oxides were about 0.4 eV too shallow, and no gate oxide or silicon nitride was checked."], "members": [{"member": "(+1/0)", "note": "+1 is never the stable charge.", "HSE06": 1.23, "DD-r²SCAN": 1.58, "r²SCAN": 0.53}, {"member": "(-1/-2)", "note": "-1 is never the stable charge.", "HSE06": 1.65, "DD-r²SCAN": 2.01, "HISS": 2.13, "r²SCAN": 0.98}]}, {"quantity": "the mean of the two charges' relaxation energies, in eV", "methods_and_checks": ["DFT, in supercells of 120 to 224 sites, with the screened hybrid HSE06, r²SCAN with 1/ε∞ of exact exchange (DD-r²SCAN), the middle-range hybrid HISS and plain r²SCAN. Each has its own band edges and its own curves, along the line between the two charges' minima. A small v is a vacancy. These missed their lab check: 20 in HSE06, mostly in GaN, were too large by 0.17 eV on average (53% of their mean), as an offset and not a factor, though changes within a host were good to 28%."], "members": [{"member": "(+1/0)", "note": "+1 is never the stable charge. r²SCAN's rests on an extended curve.", "HSE06": 1.31, "DD-r²SCAN": 1.35, "HISS": 1.47, "r²SCAN": 1.04}, {"member": "(-1/-2)", "note": "-1 is never the stable charge. r²SCAN's rests on an extended curve.", "HSE06": 1.63, "DD-r²SCAN": 1.69, "r²SCAN": 1.28}]}, {"quantity": "the classical barrier to capturing an electron, in eV, where the level is in the gap and the curves give one under 2.5", "methods_and_checks": ["DFT, in supercells of 120 to 224 sites, with the screened hybrid HSE06, r²SCAN with 1/ε∞ of exact exchange (DD-r²SCAN), the middle-range hybrid HISS and plain r²SCAN. Each has its own band edges and its own curves, along the line between the two charges' minima. A small v is a vacancy. These missed their lab check: half of 16 in HSE06 were 0.12 to 2.3 eV where the measured activation energy is under 0.09, so a high one doesn't show that the real capture is slow."], "members": [{"member": "(+1/0)", "note": "+1 is never the stable charge."}, {"member": "(-1/-2)", "note": "-1 is never the stable charge."}]}, {"quantity": "the classical barrier to capturing a hole, in eV, where the level is in the gap and the curves give one under 2.5", "methods_and_checks": ["DFT, in supercells of 120 to 224 sites, with the screened hybrid HSE06, r²SCAN with 1/ε∞ of exact exchange (DD-r²SCAN), the middle-range hybrid HISS and plain r²SCAN. Each has its own band edges and its own curves, along the line between the two charges' minima. A small v is a vacancy. These missed their lab check: half of 16 in HSE06 were 0.12 to 2.3 eV where the measured activation energy is under 0.09, so a high one doesn't show that the real capture is slow."], "members": [{"member": "(+1/0)", "note": "+1 is never the stable charge. DD-r²SCAN's and r²SCAN's rest on an extended curve.", "HSE06": 0.0, "DD-r²SCAN": 0.02, "HISS": 0.02, "r²SCAN": 0.04}, {"member": "(-1/-2)", "note": "-1 is never the stable charge. HSE06's, DD-r²SCAN's and r²SCAN's rest on an extended curve. In HISS the carrier moves to other atoms on the way to the valence band, and the curves follow it.", "HSE06": 0.05, "r²SCAN": 0.0}]}]}